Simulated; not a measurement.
{"formula": "Mg2CuAu9", "space_group": "P4/mmm", "property": "relaxed structure and formation energy", "method": {"name": "r²SCAN", "program": "dft", "known_error": "On alloys and other crystals with few anions or none in our tests, it missed measured formation enthalpies by 0.05 eV per atom and volumes by 1.5% on average. Its competing phases and elements may have used any of our builds. Put on one zero, their energies agreed within 0.13 meV per atom in nine of ten, but about one magnetic run in fifty ended in another state."}, "notes": ["A learned potential took the relaxation's first steps, and DFT finished it. No distortion of lower symmetry was looked for, except any that an order of spins or orbitals brings, so the crystal may be unstable against one.", "The values with spin–orbit coupling rest on a further run, with no atom moved. All the others leave it out.", "The hull is built from a list of measured and predicted phases of these elements, in the same method. Most of those were relaxed by a learned potential and then loosely by DFT, which in a few left the potential's cell as it was.", "In our tests the cohesive energies of 22 transition metals missed by 0.4 eV per atom on average, and a compound carries its elements' errors in proportion.", "The states at the Fermi level are averaged over about 0.1 eV.", "A label such as Au1 counts that element's sites, in the structure's order.", "The formation energy is relative to hcp Mg, fcc Cu and fcc Au.", "Our list of phases has no other structure of this formula, so none was compared."], "values": {"formation_energy_eV_per_atom": -0.268, "energy_above_hull_meV_per_atom": 19, "cohesive_energy_eV_per_atom": 3.45, "band_gap_eV": 0.0, "states_at_fermi_level_per_eV_per_atom": 0.29, "unenhanced_sommerfeld_coefficient_mJ_per_K2_per_mol_of_atoms": 0.69, "density_g_per_cm3": 15.45, "volume_Å3_per_atom": 16.89, "magnetic_order": "none", "formation_energy_with_spin_orbit_eV_per_atom": -0.278, "band_gap_with_spin_orbit_eV": 0.0, "states_at_fermi_level_with_spin_orbit_per_eV_per_atom": 0.31, "dimensions_of_bonding": 3, "is_polar": false, "nearest_neighbours_Å": {"Au–Au": 2.84, "Cu–Au": 2.84, "Mg–Au": 2.88}, "neighbours": {"Mg": "12 Au (4 at 2.88, 4 at 2.89 and 4 at 2.92 Å) [cuboctahedron]", "Cu": "12 Au (8 at 2.84 and 4 at 2.88 Å) [cuboctahedron]", "Au1": "8 Au at 2.84 Å and 4 Cu at 2.88 Å [cuboctahedron]", "Au2": "8 Au (4 at 2.88 and 4 at 2.91 Å) and 4 Mg at 2.92 Å [cuboctahedron]", "Au3": "4 Mg at 2.88 Å and 8 Au (4 at 2.90 and 4 at 2.91 Å) [cuboctahedron]", "Au4": "2 Cu at 2.84 Å, 8 Au (2 at 2.84, 4 at 2.88 and 2 at 2.90 Å) and 2 Mg at 2.89 Å [cuboctahedron]"}, "lowest_mixture_of_other_formulas": [{"formula": "Mg3Au10", "space_group": "P6_3/m", "share_of_atoms": 0.619, "formation_energy_eV_per_atom": -0.382, "structure_is_by_analogy": true}, {"formula": "CuAu2", "space_group": "I4/mmm", "share_of_atoms": 0.25, "formation_energy_eV_per_atom": -0.046, "structure_is_from": "Alexandria"}, {"formula": "Mg2Au9", "space_group": "C2/m", "share_of_atoms": 0.131, "formation_energy_eV_per_atom": -0.304, "structure_is_by_analogy": true}], "energy_above_that_mixture_meV_per_atom": 19}, "structure": {"cell": {"a": 4.07, "c": 12.231}, "sites": [["Mg", "2g", 0, 0, 0.3291], ["Cu", "1a", 0, 0, 0], ["Au", "1c", 0.5, 0.5, 0], ["Au", "2e", 0, 0.5, 0.5], ["Au", "2h", 0.5, 0.5, 0.3304], ["Au", "4i", 0, 0.5, 0.1616]], "relaxed_in": "r²SCAN", "before_relaxation": {"source": "a calculated one from the Alexandria database", "space_group": "P4/mmm", "cell": {"a": 4.164, "c": 12.131}, "sites": [["Mg", "2g", 0, 0, 0.3283], ["Cu", "1a", 0, 0, 0], ["Au", "1c", 0.5, 0.5, 0], ["Au", "2e", 0, 0.5, 0.5], ["Au", "2h", 0.5, 0.5, 0.3304], ["Au", "4i", 0, 0.5, 0.1615]]}}, "notes_on_the_results": {"notes": ["No lower state came from starting with parallel spins."]}, "run_times": {"relaxation_and_ground_state": ["The learned potential PET-MAD, first guess at the structure, which DFT may not use (12 atoms): 13 s on 4 vCPUs (Intel Xeon).", "r²SCAN single point, 5 runs (12 atoms): from 12 s (50 k-points, spin-polarised) to 24 s (432 k-points) on 4 vCPUs (AMD EPYC), summing to 84 s.", "r²SCAN relaxation, 2 runs (12 atoms): 5 s (243 k-points, 5 steps) and 49 s (432 k-points, 7 steps) on 16 vCPUs.", "r²SCAN single point with band energies (12 atoms, 256 k-points, bands at 130 k-points): 19 s on 16 vCPUs (Intel Xeon).", "r²SCAN single point with density of states (12 atoms, 147 k-points, 1,176-point k-mesh for the density of states): 7 s on 16 vCPUs (AMD EPYC).", "r²SCAN+SOC single point with density of states (12 atoms, 147 k-points, 1,176-point k-mesh for the density of states): 41 s on 16 vCPUs (AMD EPYC).", "Together these used 39 vCPU-minutes."]}}